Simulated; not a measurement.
{"formula": "InAl2P3", "space_group": "Cc", "property": "point defect", "of": {"defect": "In vacancy"}, "method": {"name": "HSE06 supercell at one k-point, with the atoms held where r²SCAN left them after a search in PBEsol, and corrected for its size", "program": "VASP 6.6.1, with our DFT code for the band gap and the permittivities, and pydefect 0.10.1 for the correction", "known_error": "This sort of defect wasn't checked systematically, but donors' levels deeper than 0.1 eV were 0.3 eV from measured ones on average, and anion vacancies' 0.5 eV; it binds localised holes less deeply than our study in r²SCAN, by up to 2 eV in the widest gaps."}, "notes": ["Charges from +1 to −3 were calculated, in a supercell of 48 atoms whose images lie 10.5 Å apart. There, at one mean-value k-point, away from Γ, VASP relaxed 39 defect structures with PBEsol, and then, with r²SCAN, the best at each charge that the defect held. A relaxation stops, often at its first step in the second functional, once it is predicted to gain under 4 meV more in the first or 8 meV in the second, and that gain is counted. One that runs out of steps may have up to 50 meV left. The size correction (after Kumagai and Oba) uses a static permittivity of 10.4 to 10.5 by axis.", "VASP then ran HSE06 on six of the defect's structures and on the perfect cell, with the atoms held. Those are the states that were stable in r²SCAN or might become so, and the hybrid hasn't tested any other charge. The valence-band top is the perfect cell's highest level, moved by r²SCAN's step from its k-point to the true top, and the gap of 2.3 eV is HSE06's by our DFT code.", "At a charge of −1 or above, the vacancy's holes can bond the anions around it in many ways. So further starting structures brought those anions together, or moved one towards the empty site. The most promising new structures, if any, were also relaxed in r²SCAN, and count where it finds them clearly lower. A still lower one isn't ruled out.", "The remaining notes are on the crystal's structure and ground state.", "The gap in r²SCAN is typically 20 to 30% too narrow, by our tests."], "caution": "Some of these results are doubtful; see the notes after them.", "values": {"host_band_gap_eV": 2.32, "stable_charges": [1, -2, -3], "further_charges_may_be_stable": true, "transition_levels": [{"charges": "+1/-2", "above_valence_band_eV": 1.34, "below_conduction_band_eV": 0.98}, {"charges": "-2/-3", "above_valence_band_eV": 1.6, "below_conduction_band_eV": 0.72}]}, "structure": {"cell": {"a": 6.87, "b": 11.917, "c": 6.865, "beta": 109.34}, "sites": [["In", "4a", 0, 0.0863, 0], ["Al", "4a", 0.0002, 0.4172, 1], ["Al", "4a", 0.0007, 0.2535, 0.5006], ["P", "4a", 0.1067, 0.4179, 0.3672], ["P", "4a", 0.1331, 0.2609, 0.869], ["P", "4a", 0.137, 0.093, 0.3906]], "relaxed_in": "r²SCAN", "starting_structure": "a calculated one from the Alexandria database"}, "ground_state": {"method": "r²SCAN", "program": "our DFT code", "energy_above_hull_meV_per_atom": 3, "magnetic_order": "none"}, "notes_on_the_results": {"notes": ["A hybrid can put a charge's structures and spins in another order than r²SCAN does, and tends to favour bonds between anions. So any other one that r²SCAN had relaxed was to be repeated too, if by r²SCAN's differences of energy it would come within 0.2 eV of being stable in HSE06, or within 0.8 eV where it has more such bonds than r²SCAN's choice. None came so near.", "As the Fermi level rises through the gap, the defect's charge goes from +1 to −2, then −3. (+1/−2) lies 1.34 eV above the valence-band top and 0.98 eV below the conduction-band bottom. (−2/−3) lies 1.60 eV above the valence-band top and 0.72 eV below the conduction-band bottom.", "At a charge of −3, its 4 nearest P (at first 2.55 Å away) move about 0.2 Å inwards. At a charge of −2, with one unpaired electron and 61% of the atoms' spin on one P, its 4 nearest P (at first 2.55 Å away) move by up to 0.3 Å inwards. At a charge of +1, one P atom nearby moves 2.6 Å, into the empty site, and then has 3 P at 2.28 Å.", "With self-interaction taken out, the study in r²SCAN traps a hole 1.73 eV from the valence-band top, at a charge of −2. Methods can differ by half an eV or more on such a carrier, even on one structure.", "No charge more positive than +1 was calculated, though one was stable low in the gap for most such vacancies that we took further, so a level may be missing. At a charge of +1 it has in effect become P on In's site beside a vacancy of P. No barrier to that change was calculated, so a plain vacancy may persist, with other levels. Only the nearest neighbours are listed, so longer bonds may be left out.", "The study in r²SCAN has these doubts, which the hybrid hasn't tested. With the Fermi level at the valence-band top, P on In's site and a distant vacancy of P together may cost less, so there this vacancy may turn into such a pair.", "Separate calculations, on this crystal or similar ones, suggest that, at a charge of +1 or 0, the vacancy may have a lower structure than this search found. So the values that this is estimated to change most aren't given, and others may be off by some tenths of an eV. The other values and notes are for the structures that were found, which may persist behind a barrier that wasn't calculated."]}, "run_times": {"this_property": ["Our DFT code, r²SCAN single point (12 atoms, 36 k-points): 9 s on 4 vCPUs (Intel Xeon 6975P-C).", "Our DFT code, HSE06 single point (12 atoms, 36 k-points): 42 s on 16 vCPUs (AMD EPYC).", "Our DFT code, r²SCAN single point with band energies (12 atoms, 80 k-points, bands at 4 k-points): 13 s on 4 vCPUs (Intel Xeon Platinum 8375C).", "Our DFT code, r²SCAN DFPT Γ-point phonons, permittivity and Born charges with their ground state (12 atoms, 4×4×4 k-mesh, 6×6×6 k-mesh for the density and further k-points of its own for the field's response): 7 s on one H100 GPU.", "pydefect, finite-size charge corrections, 53 runs: 2 to 5 s each on 4 vCPUs, summing to 2.0 min.", "Its runs, timed or not, include those on the perfect crystal, and the semilocal search for the defect's structures."]}}